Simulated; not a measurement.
{"material": "amorphous Sb₅₅Ge₁₀Te₂₆Se₉", "family": "selector and phase-change alloys", "design": {"base": "Sb", "second": "Se", "second_percent": 9, "third": "Te", "third_percent": 26, "fourth": "Ge", "fourth_percent": 10}, "nominal_atomic_percent": {"Ge": 10.0, "Sb": 55.0, "Se": 9.0, "Te": 26.0}, "method": "A learned potential (a NEP) cooled 6 melts of about 100 atoms (starting temperature 1200 K) at 0.7 to 2.1 K/ps, under 0.3 GPa, and another, PET-MAD, annealed them. r²SCAN+rVV10 then relaxed each glass's atoms and volume at 0 K. The melts were cooled under a load, which was chosen to bring six trial glasses near their measured densities. So fast a quench leaves more disorder than a real glass has, and the composition may really crystallise or unmix. The cells were relaxed in r²SCAN+rVV10 at one k-point, without spin, first by VASP and then more tightly by our DFT code, which moved a cell's atoms by up to 0.67 Å. The density, the neighbours, the spectrum and HSE06's levels are our DFT code's, of the cells as it left them. The moduli, the formation energy and any dielectric constant are VASP's, of the cells as VASP had left them. A cell counts as relaxed if no force is over 0.15 eV/Å. A learned potential proposes how the ions follow a strain or a field, and directions in which it slides are pinned. That can leave one cell's modulus a fifth too high. The moduli are Voigt's averages, an upper bound. Neighbours are counted within 0.4 Å of the sum of their covalent radii but not across four-membered rings, and their means are over the atoms. The mean bond length averages each kind of bond's median. The formation energy is from the elements' crystals and molecules, whose runs had their own cutoff and k-meshes, with no correction. The electrons' responses are plain r²SCAN's. The spectrum is our DFT code's, of independent electrons on a 2×2×2 mesh, with the empty bands raised by HSE06's shift. Tauc's line is fitted where α is 100,000 to 400,000 per cm. The index is at 1550 nm, from that spectrum alone. The index leaves out the defects' absorption, below the Tauc gap or under 0.25 eV in r²SCAN. A nearly gapless cell's index can be a fifth from the others'. In plain r²SCAN the mean gap of the cells is 0.38 eV at Γ, but 0.12 eV on the spectrum's mesh, so a gap at Γ can overstate a cell's band gap.", "check_against_measurements": {"summary": "Against measurements on chalcogenide films and glasses, this method's mean error, and its root-mean-square error in a change, were: density 3% low and 4% (32 cases, and 1 with no value); Young's modulus 14% low and 20% (32 cases); index 7% high and 11% (18 cases); dielectric constant κ 4% high and 24% (8 cases, and 2 with no value); Tauc gap 22% low and 29% (27 cases). Over amorphous materials of all sorts, they were 1% high and 2% for 50 bond lengths, and 1% high and 13% for 53 coordination numbers. Between like materials the Tauc gap did no better than predicting no change. There were too few cases to judge dielectric constant κ. No formation energy or thermal conductivity was compared. The check didn't have our DFT code's relaxation, spectra and levels, so the errors with those are untested.", "properties": {"density": {"bar": "met", "least_change_taken_as_resolved": "10%"}, "Young's modulus": {"bar": "missed, with an error in a change of 20%, against a bar of 13% and 44% for predicting no change", "least_change_taken_as_resolved": "22%"}, "refractive index": {"bar": "missed, with an error in a change of 11%, against a bar of 3.5% and 22% for predicting no change", "least_change_taken_as_resolved": "13%"}, "mean bond length": {"bar": "missed, with an error in a change of 2.7% among films, against a bar of 2% and 22% for predicting no change", "least_change_taken_as_resolved": "4%"}, "mean coordination number": {"bar": "missed, with an error in a change of 13% (15% among films), against a bar of 10% and 69% for predicting no change", "least_change_taken_as_resolved": "17%"}}, "failed": {"Tauc gap, between like materials": "an error in a change of 29%, against a bar of 9% and 24% for predicting no change"}}, "density_g_per_cm3": {"mean": 5.847, "standard_error": 0.019, "cells": 6}, "youngs_modulus_gpa": null, "refractive_index": {"mean": 5.264, "standard_error": 0.041, "cells": 6}, "tauc_gap_ev": {"mean": 0.372, "standard_error": 0.068, "cells": 6}, "mean_coordination": {"mean": 2.873, "standard_error": 0.031, "cells": 6}, "mean_bond_length_angstrom": {"mean": 2.807, "standard_error": 0.004, "cells": 6}, "formation_energy_ev_per_atom": {"mean": 0.044, "standard_error": 0.004, "cells": 6}, "reuss_lower_bound_on_youngs_modulus_gpa": null, "neighbours": {"Ge": {"Ge": {"number": 0.367, "median_distance_angstrom": 2.537}, "Sb": {"number": 1.583, "median_distance_angstrom": 2.706}, "Se": {"number": 0.583, "median_distance_angstrom": 2.435}, "Te": {"number": 1.283, "median_distance_angstrom": 2.678}}, "Sb": {"Ge": {"number": 0.288, "median_distance_angstrom": 2.706}, "Sb": {"number": 1.824, "median_distance_angstrom": 2.91}, "Se": {"number": 0.236, "median_distance_angstrom": 2.637}, "Te": {"number": 0.797, "median_distance_angstrom": 2.875}}, "Se": {"Ge": {"number": 0.648, "median_distance_angstrom": 2.435}, "Sb": {"number": 1.444, "median_distance_angstrom": 2.637}}, "Te": {"Ge": {"number": 0.494, "median_distance_angstrom": 2.678}, "Sb": {"number": 1.686, "median_distance_angstrom": 2.875}}}, "spectrum": {"note": "Near and below the gap it includes the defect states that so fast a quench leaves. There one cell's transition can dominate, and so coarse a mesh can exaggerate it. Points that those lowest transitions dominate are left out.", "photon_energy_ev": [0.9, 1.4, 1.9, 2.4, 2.9, 3.4], "epsilon_2": [13.134, 18.088, 21.929, 22.616, 20.555, 17.724]}, "each_cells_hse06_gap_between_levels_at_gamma_ev": [0.603, 0.388, 0.705, 0.43, 0.63, 0.383], "hse06_shift_of_the_spectrum_ev": 0.209, "each_cells_refractive_index": [5.35, 5.126, 5.233, 5.234, 5.313, 5.405], "notes_on_the_results": {"why_null": "Values of youngs_modulus_gpa and reuss_lower_bound_on_youngs_modulus_gpa that aren't known to be sound are left out.", "remarks": ["5 of the 6 melts showed Bragg peaks at first, and ended amorphous only when cooled again, faster.", "Cell 1 gave no response to a field. As VASP had left it, its gap in r²SCAN is under 0.25 eV, which is too narrow for a finite field.", "Cell 2 gave no response to a field. As VASP had left it, its gap in r²SCAN is under 0.25 eV, which is too narrow for a finite field.", "Cell 3 gave no response to a field. As VASP had left it, its electrons didn't converge along every axis, and its response is left out.", "Cell 4 gave no response to a field. As VASP had left it, its gap in r²SCAN is under 0.25 eV, which is too narrow for a finite field.", "HSE06's highest filled and lowest empty levels at Γ may be a defect's.", "HSE06's shift is how much further apart it puts the six levels on each side of the gap, on average, than r²SCAN does.", "Tauc's line is fitted to the cells' mean r²SCAN spectrum of independent electrons, raised by HSE06's shift, where α is 100,000 to 400,000 cm⁻¹.", "The cells that have a spectrum have a mean density of 5.847 g/cm³.", "These cells' mean spectrum absorbs at the index's wavelength (α is about 90,000 cm⁻¹), so that figure is the real part."]}, "run_times": ["melt and quench on a learned NEP in LAMMPS, and an anneal on PET-MAD-S 1.6, 6 runs (99 to 101 atoms): 623 to 1,812 s each on 4 vCPUs (AMD EPYC, Intel Xeon).", "r²SCAN+rVV10 relaxation in our DFT code, 6 runs (99 to 101 atoms): 94 to 253 s each on 8 vCPUs (AMD EPYC, Intel Xeon).", "r²SCAN optical spectrum and HSE06 levels in our DFT code, 6 runs (99 to 101 atoms): 120 to 196 s each on 16 vCPUs (AMD EPYC)."]}